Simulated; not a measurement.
{"formula": "YbAu2In", "space_group": "Fm-3m", "property": "plasma frequency and Fermi velocity", "method": {"name": "r²SCAN", "program": "The DFT code and BoltzTraP2 26.3.1", "known_error": "In our tests on 28 metals, its plasma frequencies missed the measured ones by 13% in the median and were mostly too high, most of all in the magnets Fe and FeSn, at 1.7 and 2.6 times the measured."}, "notes": ["BoltzTraP2 interpolated the bands from 220 irreducible k-points. The sums over the Fermi surface are at 300 K, without spin–orbit coupling. The plasma frequency is Drude's, unscreened. All electrons are taken to have one mean free path λ, which isn't calculated. Correlations that make electrons heavier are left out.", "The remaining notes are on the crystal's structure and ground state.", "A real form can lie above another if it is made at high pressure or temperature. DFT can also misrank two forms, as r²SCAN puts rutile above anatase, and hcp Co above bcc.", "r²SCAN binds trivalent Yb too weakly, by about 0.6 eV for each Yb atom beyond its usual error, and divalent YbCl₂ by 0.4, in our tests against measurement. It also puts Yb's filled 4f levels too high, which narrows the gap of a compound of divalent Yb or closes it."], "caution": "The crystal's structure or ground state is in some doubt; see the notes after the results.", "values": {"plasma_frequency_eV": 5.58, "rms_fermi_velocity_1e5_m_per_s": 6.2, "resistivity_times_mean_free_path_1e-16_ohm_m2": 10.2}, "structure": {"cell": {"a": 6.944}, "sites": [["Yb", "4a", 0, 0, 0], ["Au", "8c", 0.25, 0.25, 0.25], ["In", "4b", 0.5, 0.5, 0.5]], "relaxed_in": "r²SCAN", "starting_structure": "a measured one from the Crystallography Open Database"}, "ground_state": {"method": "r²SCAN", "program": "dft", "energy_above_hull_meV_per_atom": 8, "magnetic_order": "none"}, "notes_on_the_results": {"notes": ["On their own k-mesh, these sums have 0.65 states per eV and atom at the Fermi level.", "The remaining notes are on the crystal's structure and ground state.", "Another structure of this formula, one from Alexandria in space group P6_3/mmc, lies 7 meV per atom below the crystal.", "Spin–orbit coupling takes the ground state's density of states at the Fermi level from 0.69 to 1.22 per eV per atom. So large a change may come from a sharp peak, and is then unreliable."]}, "run_times": {"this_property": ["r²SCAN single point with band energies, 5 runs (4 atoms, 8×8×8 k-mesh): from 9 s (bands at 45 k-points) to 20 s (bands at 320 k-points) on 4 vCPUs (AMD EPYC), summing to 74 s.", "BoltzTraP2, band interpolation and Boltzmann transport, 3 runs (4 atoms, 10 bands): from 29 s (220 irreducible k-points) to 33 s (104 irreducible k-points) on 4 vCPUs (AMD EPYC), summing to 92 s.", "Together these used 11 vCPU-minutes."]}}